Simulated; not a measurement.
{"formula": "NiInGe", "space_group": "F-43m", "property": "optical response and colour of a metal", "method": {"name": "r²SCAN", "program": "dft", "known_error": "In our tests on 21 metals, its reflectance near 633 nm missed the measured one by 4 percentage points in the median, but by 19 to 28 in copper, TiN and AuAl₂, and in an earlier test by 38 in VN."}, "notes": ["The spectrum is that of independent particles, without local fields or spin–orbit coupling. The free electrons' damping isn't calculated, but taken as 0.1 eV. The transitions between bands are smeared by 0.1 eV, and their lifetimes, which would smooth peaks and dips, are left out.", "A reflectance is a flat surface's at normal incidence, and the colour is that of its mirror reflection in daylight. They and ε are means over polarisations. The film is free-standing and has that mean ε, and the sunlight is AM1.5G. The sphere is far smaller than the wavelength, and a value for a range is a mean over photon energy. The dip is the lowest clear local minimum from 390 to 750 nm, and its place is only rough.", "The lowest plasmon is taken as the first energy at which ε₁ rises through zero with an ε₂ under 2, or under 5 if that zero is sharp. The strongest peak of energy loss can lie far higher. Over 8 eV ε₁ often grazes zero, so the plasmon can be many eV wide, and another zero could have counted. Its energy hasn't been tested against measurement."], "structure": {"cell": {"a": 5.929}, "sites": [["Ni", "4a", 0, 0, 0], ["In", "4c", 0.25, 0.25, 0.25], ["Ge", "4d", 0.75, 0.75, 0.75]], "relaxed_in": "r²SCAN", "starting_structure": "a calculated one from the Open Quantum Materials Database"}, "values": {"unscreened_plasma_energy_of_free_electrons_eV": 6.74, "lowest_plasmon_eV": 14.22, "interband_onset_eV": null, "reflectance_percent": {"450 nm": 69, "550 nm": 60, "633 nm": 47, "650 nm": 47}, "permittivity_at_633_nm": {"ε1": 8.7, "ε2": 18}, "dip_in_reflectance": {"wavelength_nm": 700, "reflectance_percent": 46}, "interband_ε2": {"0.5 eV": 28, "0.75 eV": 17, "1 eV": 15, "1.25 eV": 14, "1.5 eV": 13, "2 eV": 19, "3 eV": 9.9, "5 eV": 11}, "colour_CIELAB": {"L*": 81, "a*": -8, "b*": -9, "C*": 12}, "sunlight_absorbed_by_an_opaque_piece_percent": 37, "daylight_through_a_10_nm_film_percent": 14, "absorption_of_a_small_sphere_in_water_um2_per_um3": {"400 to 700 nm": 12, "700 to 1350 nm": 7.3}, "mean_interband_ε2_from_800_to_2500_nm": 17}, "ground_state": {"method": "r²SCAN", "program": "dft", "energy_above_hull_meV_per_atom": 54, "magnetic_order": "none"}, "notes_on_the_results": {"notes": ["The mean ε₁ first rises through zero at 1.62 eV, but with an ε₂ of 15 that is too damped to count as a plasmon. The lowest zero that is sharp, or has little loss, is the plasmon at 14.22 eV.", "Up to 8 eV, the mean ε₂ of the transitions between bands has local peaks of 37 at 2.3 eV and 12 at 3.5 eV. It is already over 1 at 0.3 eV, the lowest energy that is looked at, so no onset is given. A clear window, in which it stays under 1 just above the plasmon, is looked for only where the plasmon lies under 5 eV.", "Between 0.5 and 5 eV, a small sphere of it in water absorbs with its most prominent peak at 1.59 eV, where its cross-section for each volume is 11 μm² per μm³ and ε is −0.93 + 15i. By 5 eV that cross-section has risen further, to 50. The sphere's plasmon needs ε₁ near −3.5 and a small ε₂."]}, "run_times": {"this_property": ["r²SCAN single point with independent-particle optics (3 atoms, 11×11×11 k-mesh, 45 bands, k·p interpolation between the k-points): 23 s on 4 vCPUs (AMD EPYC)."]}}